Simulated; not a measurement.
{"formula": "Pt2SnS6", "space_group": "C2/m", "property": "one free layer's structure and bands, and the energy to peel it off the crystal", "method": {"name": "r²SCAN+rVV10, with HSE06 for the gap that is marked so", "program": "dft", "known_error": "In our tests its exfoliation energies lay within the wide scatter of measurements for three crystals and 35% under the one measurement for a fourth, the gaps of 11 monolayers were on average a fifth narrower than tunnelling spectra give on a substrate (which itself narrows them), and the ionisation energies of three dichalcogenides were within 0.15 eV of the usual values on a substrate, so that with the narrow gaps their affinities came out 0.4 to 0.6 eV too large, while wide-gap BN's ionisation energy was 1.5 eV too small. Those tests were all without HSE06."}, "notes": ["Here k is in the reciprocal vectors of the layer's cell.", "The layer's other figures leave out spin–orbit coupling.", "The shortest contact between the crystal's layers is S–S.", "The layer was relaxed with about 14 Å of vacuum between its images, keeping its symmetry, and wasn't tested for distortions or unstable vibrations. Its cell is converged to about 0.3% by its stress, with any steps made between relaxations in fixed cells.", "The space group and the ground state are the bulk crystal's, as are the sizes of the errors in the later notes, though their warnings about the method hold for the layer too.", "The remaining notes are on the crystal's structure and ground state.", "The gap in r²SCAN+rVV10 is typically 20 to 30% too narrow, by our tests."], "caution": "Some of these results are doubtful; see the notes after them.", "values": {"exfoliation_energy_meV_per_Å2": 19.4, "exfoliation_energy_meV_per_atom": 71, "layer_band_gap_eV": 1.72, "layer_gap_is_direct": false, "layer_least_direct_gap_eV": 2.12, "layer_valence_top_at": "Γ", "layer_conduction_bottom_at": "a point near k = (0.25, 0)", "layer_band_gap_hse06_eV": 2.36, "layer_band_gap_with_spin_orbit_eV": 1.74, "layer_ionisation_energy_eV": 6.45, "layer_electron_affinity_eV": 4.73, "layer_magnetic_order": "none", "layer_thickness_between_outermost_nuclei_Å": 2.82, "layer_strain_when_freed_percent": {"least": -0.3, "greatest": -0.2}, "layer_spacing_in_the_crystal_Å": 5.61, "shortest_contact_between_layers_Å": 3.57}, "structure": {"free_layer": {"layer_group_in_its_standard_setting": "c2/m11", "cell": {"a": 3.57, "b": 9.401, "gamma": 100.94}, "columns": ["element", "x", "y", "height_Å"], "atoms": [["Pt", 0.332, 0.6641, -0.01], ["Pt", 0.668, 0.3359, 0.01], ["Sn", 0.0, 0.0, 0.0], ["S", 0.437, 0.8741, -1.411], ["S", 0.1191, 0.2381, -1.305], ["S", 0.7774, 0.5548, -1.244], ["S", 0.2226, 0.4452, 1.244], ["S", 0.8809, 0.7619, 1.305], ["S", 0.563, 0.1259, 1.411]], "relaxed_in": "r²SCAN+rVV10"}, "bulk_crystal": {"cell": {"a": 11.417, "b": 3.579, "c": 9.937, "beta": 113.78}, "sites": [["Pt", "4i", 0.3312, 0, 0.6641], ["Sn", "2a", 0, 0, 0], ["S", "4i", 0.0165, 0, 0.2647], ["S", "4i", 0.3206, 0, 0.42], ["S", "4i", 0.3257, 0, 0.9016]], "relaxed_in": "r²SCAN+rVV10", "starting_structure": "a calculated one from the Alexandria database"}}, "ground_state": {"method": "r²SCAN+rVV10", "program": "dft", "energy_above_hull_meV_per_atom": 0, "magnetic_order": "none"}, "notes_on_the_results": {"notes": ["Where the edges lie is less sure than the gap, since other valleys may come close.", "In HSE06, by the DFT code, at the same positions and without spin–orbit coupling, the layer's gap is 2.36 eV, indirect by 0.35 eV. The crystal's gap in HSE06 is 1.93 eV.", "In the DFT code's r²SCAN+rVV10, the layer's gap is 1.74 eV with spin–orbit coupling and 1.72 eV without."]}, "run_times": {"this_property": ["r²SCAN+rVV10 single point, 11 runs (9 atoms): from 9 s (21 k-points, cell with vacuum) to 13 s (105 k-points) on 4 vCPUs (AMD EPYC), summing to 2.0 min.", "r²SCAN+rVV10 relaxation in a fixed cell, 4 runs (9 atoms, 21 k-points, cell with vacuum): from 6 s to 14 s (both of those: 4 steps) on 16 vCPUs, summing to 39 s.", "r²SCAN+rVV10 single point with band energies, 4 runs (9 atoms): from 12 s (20 k-points, bands at 67 k-points) to 39 s (20 k-points, bands at 121 k-points) on 16 vCPUs, summing to 83 s.", "HSE06 single point with band energies (9 atoms, 20 k-points, bands at 7 k-points): 24 s on 32 vCPUs (AMD EPYC).", "HSE06 single point with band energies (9 atoms, 120 k-points, bands at 9 k-points): 32 s on 16 vCPUs (AMD EPYC).", "r²SCAN+rVV10+SOC single point with band energies (9 atoms, 12 k-points, bands at 14 k-points): 10 s on 16 vCPUs (AMD EPYC).", "Together these used 65 vCPU-minutes."]}}